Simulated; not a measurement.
{"formula": "CsCaAlTe3", "space_group": "Cmcm", "property": "orbital make-up of the electronic states", "method": {"name": "r²SCAN+rVV10, with Löwdin's projections of the states", "program": "our DFT code", "known_error": "In our tests on 61 crystals, our DFT code and VASP agreed within 0.05 eV on a centre and 1 point on a share nine times in ten, but another choice of orbitals often changes a share by 10 to 60% of itself, and typically moves a centre by 0.1 eV, or by 0.3 for an early metal's d and 0.7 for a metal's p."}, "notes": ["Our DFT code projects the states on free atoms' orbitals, made orthogonal by Löwdin's method, and our own script averages over energy, so counts and shares are approximate.", "A shell's centre is the mean energy of the middle 80% of its filled states, over all its element's atoms, and its marks are the means around their 10% and 90% points. Its count includes its share of the bonds, so a formally empty shell has one too.", "Energies are from the valence-band top, and states are counted down to −17 eV. A shell may have gaps between its marks, so its centre is a mean and needn't be a level. Weight in a distant band can pull a mark far out, and the centre too.", "The shares of the highest filled and the lowest empty state are means over any states that are degenerate with them. Those within 0.3 eV can differ, since a flatter band nearby can outweigh that state.", "The empty d shell of Ca is projected on for the shares, and not for the counts.", "The empty d shell of Cs isn't projected on, so the other atoms' shares take in part of that weight.", "The d shell of Ca is wide enough to take in part of the neighbours' states, so its weight in the filled states can be too high.", "These states are calculated without spin–orbit coupling, which would split Cs 5p and Te 5p.", "The remaining notes are on the crystal's structure and ground state.", "The gap in r²SCAN+rVV10 is typically 20 to 30% too narrow, by our tests.", "With spin–orbit coupling a gap in r²SCAN+rVV10 is usually too narrow, so it needn't be nearer the real one than the gap without."], "caution": "Some of these results are doubtful; see the notes after them.", "structure": {"cell": {"a": 4.4, "b": 16.898, "c": 12.045}, "sites": [["Cs", "4c", 0, 0.2609, 0.25], ["Ca", "4a", 0, 0, 0], ["Al", "4c", 0, 0.5466, 0.25], ["Te", "4c", 0, 0.9477, 0.25], ["Te", "8f", 0, 0.3743, 0.567]], "relaxed_in": "r²SCAN+rVV10", "starting_structure": "a calculated one from the Open Quantum Materials Database"}, "values": {"filled_shells": {"Cs 5p": {"electrons_per_atom": 6.0, "centre_eV": -8.49, "lower_mark_eV": -8.7, "upper_mark_eV": -8.4}, "Al 3p": {"electrons_per_atom": 1.9, "centre_eV": null, "lower_mark_eV": null, "upper_mark_eV": -1.9}, "Te 5s": {"electrons_per_atom": 1.8, "centre_eV": -10.41, "lower_mark_eV": -11.3, "upper_mark_eV": -7.5}, "Te 5p": {"electrons_per_atom": 4.9, "centre_eV": -1.72, "lower_mark_eV": -3.7, "upper_mark_eV": -0.6}}, "shares_within_0.3_eV_of_the_valence_band_top_percent": {"Te 5p": 95, "Ca 3d": 1, "Al 3p": 1, "the rest": 3}, "shares_within_0.3_eV_of_the_conduction_band_bottom_percent": {"Al 3p": 27, "Te 5p": 17, "Te 5s": 7, "Ca 3d": 6, "the rest": 43}, "shares_of_the_highest_filled_state_percent": {"Te 5p": 97, "Al 3p": 1, "the rest": 2}, "shares_of_the_lowest_empty_state_percent": {"Al 3p": 21, "Te 5p": 13, "Te 5s": 10, "Ca 3d": 8, "the rest": 49}}, "ground_state": {"method": "r²SCAN+rVV10", "program": "our DFT code", "energy_above_hull_meV_per_atom": 27, "magnetic_order": "none"}, "notes_on_the_results": {"notes": ["Part of Al 3p lies far down, among the s bands, which pull its lower mark down to −10.6 eV, and can pull its centre too, which comes out at −4.64 eV, so neither is given as a value.", "The highest energy at which Cs 5p holds most of the states is −8.30 eV, and the next band begins 2.80 eV above that.", "The rest of the states lies in shells that aren't named, such as most elements' outer s, or in no orbital, as between the atoms. At the conduction-band bottom it is so large that the named shells are a poor description. Most metals' empty p shells aren't projected on, so their neighbours' counts and shares take in part of that weight."]}, "run_times": {"this_property": ["Our DFT code, r²SCAN+rVV10 single point with density of states, 2 runs (12 atoms, 108 k-points, 845-point k-mesh for the density of states): 64 s each on 16 vCPUs (Intel Xeon).", "Of these, the runs added for the analysis of the shells (methods run: r²SCAN+rVV10) used 17 vCPU-minutes.", "Of these, the runs added for the analysis of the band edges (methods run: r²SCAN+rVV10) used 17 vCPU-minutes.", "A calculation may also rest on runs that weren't added for it."]}}